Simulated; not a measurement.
{"material": "Hf0.25Zr0.75O2 with Ca on 6.25% of the cation sites and compensating vacancies on 3.12% of the O sites, stress-free", "series": ["Fluorite oxides with 2 Ca on cation sites and 2 anion vacancies, in a cell of 32 formula units, stress-free: the host changes", "Hf0.25Zr0.75O2 with 2 X on cation sites and 2 anion vacancies, in a cell of 32 formula units, stress-free: the element X changes", "Hf0.25Zr0.75O2 with n Ca on cation sites and n anion vacancies, in a cell of 32 formula units, stress-free: the number n changes"], "method": "Plane-wave PAW DFT in our DFT code, with static nuclei, in a neutral periodic cell of 32 formula units, Zr23Hf7Ca2O62. Structures were searched with the learned potential PET-MAD, which also proposed the steps, and relaxed on r²SCAN+rVV10's forces at the k-point (¼, ¼, ¼). Values in r²SCAN, PBEsol and LDA are each relaxed again in that functional, on its own lattice, and HSE06's are single points on the r²SCAN+rVV10 structures. Energies, gaps and charges are taken on four k-points that include Γ, after a search for lower electronic states, which also tries spin in the main method, and in the others if the gap is narrow. A gap is between the last filled and the first empty level there, a defect's included. The smooth cutoff is centred at 570 eV, or 510 eV in HSE06. The cell's edges are free and its angles held, but for the monoclinic phase's own. The polar phase's long axis is a, its polar and spacer layers alternate along b, and its polar axis is c. Space groups are those of the pure oxides. Each phase was tested for a plateau by relaxing its atoms further, towards 0.001 eV/Å, and then its cell if they moved, and any fall of over 0.5 meV per formula unit was kept. The cations are in one fixed quasi-random arrangement. Coordinations are Hoppe's effective ones, with their weighted bond lengths. PET-MAD tried each compensating vacancy or guest anion on each site in turn, separately in each stress-free phase. With several such vacancies that reaches only a few of their arrangements, so a phase's lowest one may lie several to tens of meV per formula unit under the one that is given. The search for the tetragonal phase leans against forms in which Hf and Zr lose their eighth bond, and of two searches for a sevenfold phase, one that keeps it whole is preferred to one that half collapses. Two cells' levels are lined up by the mean electrostatic potential at their O atoms. There is no vibrational, surface or interface energy.", "known_errors": ["The checks against measurements give mean differences, for r²SCAN+rVV10 unless another method is named. Our marks were set beforehand. A value's is in brackets, and changes between compositions or stresses have to be within 50% of their size, with 80% going the right way.", "The polar phase's lattice constants, against measured ones of HfO2 with Ce, Y or Zr and of ZrO2: 0.6% off on 16 values (mark 1%). This met our marks.", "The HSE06 gap, against a film of Hf0.5Zr0.5O2: 6% too high on 1 value (mark 10%). This met our marks.", "The tetragonal phase's energy over the monoclinic's at 0 K, against the heats of that change in hot HfO2 and ZrO2: 28% too high on 2 values (mark 30%); the change is 98% off. This missed our marks.", "Whether the dopants with which one lab found a high remanent polarisation (Y, La, Sr, Ba, Nd, Sm and Er) favour polar over monoclinic HfO2, at 6.25%, more than those with a low one (Al, Ga, In, Mg, Co and Ni): 42 of 42 pairs go the right way. This met our marks. The order within either group wasn't tested.", "Which way HfO2's phases move with more Y, Sr, Ba, Mg or Ce, against experiment: 5 of 6 go the right way. This met our marks. The wrong one is Mg's.", "Other dopants weren't checked, nor the effects of vacancies or strain.", "VASP's r²SCAN+rVV10 differs by 6% on 23 energies (of 36 meV per formula unit on average).", "In undoped crystals, on 33 energies (of 47 meV per formula unit on average), the differences from the RPA are 6% for r²SCAN+rVV10, 33% for r²SCAN, 13% for PBEsol, 35% for LDA and 50% for HSE06.", "A doped cell's stress-free phases are searched twice, the second time harder. So a lower form may remain.", "Another quasi-random arrangement of the dopants changed 84 energies between phases by 24% on average, and 28 meV per formula unit at most."], "doubts": ["Some of these results are doubtful; see the notes after them."], "energy_over_the_polar_phase_meV_per_formula_unit": {"monoclinic (P2₁/c)": {"r²SCAN+rVV10": -25.7, "r²SCAN": -40.7, "PBEsol": -42.2, "LDA": -29.6, "HSE06": -52.6, "methods_agree_on_the_sign": "yes"}, "antipolar orthorhombic (Pbca)": {"r²SCAN+rVV10": -16.6, "r²SCAN": -13.3, "PBEsol": -13.7, "LDA": -15.0, "HSE06": -10.9, "methods_agree_on_the_sign": "yes"}, "tetragonal (P4₂/nmc)": {"r²SCAN+rVV10": -25.8, "r²SCAN": -21.5, "PBEsol": -24.5, "LDA": -36.1, "HSE06": -23.1, "methods_agree_on_the_sign": "yes"}}, "lowest_of_these": {"r²SCAN+rVV10": "tetragonal or monoclinic (within 2 meV)", "r²SCAN": "monoclinic", "PBEsol": "monoclinic", "LDA": "tetragonal", "HSE06": "monoclinic"}, "r²SCAN+rVV10_over_the_polar_phase_in_two_other_quasi_random_arrangements_searched_once_meV_per_formula_unit": [{"monoclinic": -23.6, "antipolar": -32.2, "tetragonal": -20.1}, {"monoclinic": -19.0, "antipolar": -10.1, "tetragonal": -11.7}], "changes": {"from": "Hf0.25Zr0.75O2, stress-free", "the monoclinic (P2₁/c) phase's energy over the polar phase's, in meV per formula unit": {"r²SCAN+rVV10": 10.7, "r²SCAN": 12.2, "PBEsol": 12.3, "LDA": 12.1, "HSE06": 11.3, "methods_agree_on_the_sign": "yes"}, "the antipolar orthorhombic (Pbca) phase's energy over the polar phase's, in meV per formula unit": {"r²SCAN+rVV10": -1.3, "r²SCAN": -1.8, "PBEsol": -1.1, "LDA": -0.5, "HSE06": -1.9, "methods_agree_on_the_sign": "too close to tell"}, "the tetragonal (P4₂/nmc) phase's energy over the polar phase's, in meV per formula unit": {"r²SCAN+rVV10": -66.1, "r²SCAN": -64.8, "PBEsol": -62.7, "LDA": -60.7, "HSE06": -65.9, "methods_agree_on_the_sign": "yes"}, "the polar phase's gap, in eV": {"r²SCAN+rVV10": -0.58, "r²SCAN": -0.5, "PBEsol": -0.43, "LDA": -0.48, "HSE06": -0.57, "methods_agree_on_the_sign": "yes"}, "the polar phase's last filled and first empty levels, in eV": {"HSE06": [0.0, -0.56]}}, "phases": {"polar orthorhombic (Pca2₁)": {"search": "PET-MAD relaxed 203 starts, of which 180 kept this phase, and r²SCAN+rVV10 refined 18.", "r²SCAN+rVV10": {"a_b_c_A": [5.267, 5.055, 5.114], "volume_per_cation_site_A3": 34.05, "by_element": {"Ca": {"coordination": 5.9, "bond_A": 2.31, "bader_charge_e": 1.58}, "Zr": {"coordination": 6.5, "bond_A": 2.139, "bader_charge_e": 2.68}, "Hf": {"coordination": 6.6, "bond_A": 2.125, "bader_charge_e": 2.72}, "O": {"coordination": 3.3, "bond_A": 2.14, "bader_charge_e": -1.35}}, "mean_anion_shifts_from_fluorite_A": {"tetragonal_along_a": 0.337, "polar_along_c": 0.264, "antipolar_along_c": 0.261}, "rms_shift_from_the_pure_phase_A": 0.12}, "r²SCAN": {"a_b_c_A": [5.283, 5.067, 5.129]}, "PBEsol": {"a_b_c_A": [5.257, 5.047, 5.105]}, "LDA": {"a_b_c_A": [5.209, 5.011, 5.064]}, "gap_eV": {"r²SCAN+rVV10": 3.91, "r²SCAN": 3.98, "PBEsol": 3.52, "LDA": 3.49, "HSE06": 5.05}, "lowest_sites_found": [{"what": "anion vacancy", "bonded_sites": ["Ca", "Hf", "Zr"], "nearest_dopant_A": 2.0, "nearest_vacancy_A": 7.0}, {"what": "anion vacancy", "bonded_sites": ["Ca", "Zr", "Zr"], "nearest_dopant_A": 2.0, "nearest_vacancy_A": 7.0}]}, "monoclinic (P2₁/c)": {"search": "PET-MAD relaxed 171 starts, of which 171 kept this phase, and r²SCAN+rVV10 refined 18.", "r²SCAN+rVV10": {"a_b_c_A": [5.299, 5.134, 5.233], "angles_deg": [90.0, 90.0, 99.1], "volume_per_cation_site_A3": 35.14, "by_element": {"Ca": {"coordination": 5.8, "bond_A": 2.279, "bader_charge_e": 1.58}, "Zr": {"coordination": 6.5, "bond_A": 2.134, "bader_charge_e": 2.67}, "Hf": {"coordination": 6.7, "bond_A": 2.129, "bader_charge_e": 2.72}, "O": {"coordination": 3.4, "bond_A": 2.139, "bader_charge_e": -1.35}}}, "r²SCAN": {"a_b_c_A": [5.33, 5.157, 5.233], "angles_deg": [90.0, 90.0, 99.3]}, "PBEsol": {"a_b_c_A": [5.302, 5.135, 5.218], "angles_deg": [90.0, 90.0, 99.5]}, "LDA": {"a_b_c_A": [5.25, 5.091, 5.183], "angles_deg": [90.0, 90.0, 99.4]}, "gap_eV": {"r²SCAN+rVV10": 4.09, "r²SCAN": 4.14, "PBEsol": 3.65, "LDA": 3.61, "HSE06": 5.2}, "last_filled_and_first_empty_levels'_shifts_from_the_polar_phase_eV": {"HSE06": [-0.01, 0.14]}, "lowest_sites_found": [{"what": "anion vacancy", "bonded_sites": ["Ca", "Zr", "Zr"], "nearest_dopant_A": 2.1, "nearest_vacancy_A": 7.5}, {"what": "anion vacancy", "bonded_sites": ["Ca", "Zr", "Zr"], "nearest_dopant_A": 2.1, "nearest_vacancy_A": 7.5}]}, "antipolar orthorhombic (Pbca)": {"search": "PET-MAD relaxed 171 starts, of which 168 kept this phase, and r²SCAN+rVV10 refined 14.", "r²SCAN+rVV10": {"a_b_c_A": [5.266, 5.023, 5.115], "volume_per_cation_site_A3": 33.82, "by_element": {"Ca": {"coordination": 5.8, "bond_A": 2.314, "bader_charge_e": 1.59}, "Zr": {"coordination": 6.6, "bond_A": 2.141, "bader_charge_e": 2.68}, "Hf": {"coordination": 6.7, "bond_A": 2.128, "bader_charge_e": 2.72}, "O": {"coordination": 3.4, "bond_A": 2.141, "bader_charge_e": -1.35}}}, "r²SCAN": {"a_b_c_A": [5.276, 5.038, 5.129]}, "PBEsol": {"a_b_c_A": [5.256, 5.016, 5.105]}, "LDA": {"a_b_c_A": [5.217, 4.977, 5.062]}, "gap_eV": {"r²SCAN+rVV10": 4.03, "r²SCAN": 4.09, "PBEsol": 3.61, "LDA": 3.57, "HSE06": 5.17}, "last_filled_and_first_empty_levels'_shifts_from_the_polar_phase_eV": {"HSE06": [-0.12, 0.01]}, "lowest_sites_found": [{"what": "anion vacancy", "bonded_sites": ["Ca", "Hf", "Zr"], "nearest_dopant_A": 2.0, "nearest_vacancy_A": 6.6}, {"what": "anion vacancy", "bonded_sites": ["Ca", "Zr", "Zr"], "nearest_dopant_A": 2.0, "nearest_vacancy_A": 6.6}]}, "tetragonal (P4₂/nmc)": {"search": "PET-MAD relaxed 171 starts, of which 171 kept this phase, and r²SCAN+rVV10 refined 18.", "r²SCAN+rVV10": {"a_b_c_A": [5.159, 5.114, 5.111], "volume_per_cation_site_A3": 33.71, "by_element": {"Ca": {"coordination": 6.7, "bond_A": 2.358, "bader_charge_e": 1.6}, "Zr": {"coordination": 6.7, "bond_A": 2.152, "bader_charge_e": 2.69}, "Hf": {"coordination": 6.6, "bond_A": 2.126, "bader_charge_e": 2.72}, "O": {"coordination": 3.5, "bond_A": 2.153, "bader_charge_e": -1.36}}, "rms_shift_from_the_pure_phase_A": 0.32, "share_of_Hf_and_Zr_with_eight_bonds_of_those_that_vacancies_allow": 0.49}, "r²SCAN": {"a_b_c_A": [5.177, 5.125, 5.122]}, "PBEsol": {"a_b_c_A": [5.146, 5.104, 5.1]}, "LDA": {"a_b_c_A": [5.097, 5.062, 5.058]}, "gap_eV": {"r²SCAN+rVV10": 4.43, "r²SCAN": 4.43, "PBEsol": 3.93, "LDA": 3.96, "HSE06": 5.57}, "last_filled_and_first_empty_levels'_shifts_from_the_polar_phase_eV": {"HSE06": [-0.05, 0.47]}, "lowest_sites_found": [{"what": "anion vacancy", "bonded_sites": ["Ca", "Zr", "Zr", "Zr"], "nearest_dopant_A": 2.1, "nearest_vacancy_A": 3.3}, {"what": "anion vacancy", "bonded_sites": ["Ca", "Hf", "Hf", "Zr"], "nearest_dopant_A": 2.1, "nearest_vacancy_A": 3.3}]}, "non-polar orthorhombic (Pbcn)": {"search": "PET-MAD relaxed 395 starts, of which 23 kept this phase, and r²SCAN+rVV10 refined 7.", "not_found": "In r²SCAN+rVV10 it relaxed to a structure nearer to the tetragonal phase. It ended 0.34 Å rms from the pure tetragonal phase, with 3 atoms over 0.7 Å from its sites, and 22% of the way to the antipolar phase. That end lies at -9.9 meV per formula unit from the polar phase."}}, "r²SCAN+rVV10_structure_of_the_polar_phase": {"cell_A": [[10.535, 0.0, 0.0], [0.0, 10.111, 0.0], [0.0, 0.0, 10.229]], "fractional_positions": {"Ca": "0.0121 0.0071 0.0090; 0.2381 0.5101 0.2539", "Zr": "0.0170 0.0101 0.4960; 0.9851 0.2455 0.2477; 0.0150 0.5135 0.0045; 0.0192 0.5067 0.4975; 0.9886 0.7411 0.2524; 0.9910 0.7333 0.7338; 0.2344 0.0135 0.2533; 0.2305 0.0050 0.7470; 0.2571 0.2335 0.9822; 0.2650 0.2403 0.5026; 0.2341 0.5066 0.7501; 0.2646 0.7435 0.9983; 0.5152 0.0115 0.0023; 0.5172 0.0070 0.5020; 0.5128 0.5121 0.4973; 0.4816 0.7424 0.2496; 0.4837 0.7425 0.7491; 0.7436 0.0098 0.2455; 0.7685 0.2421 0.5012; 0.7341 0.5083 0.2536; 0.7327 0.5085 0.7533; 0.7471 0.7378 0.0097; 0.7648 0.7441 0.5022", "Hf": "0.9816 0.2419 0.7508; 0.2681 0.7427 0.4983; 0.5010 0.2358 0.2604; 0.4850 0.2413 0.7507; 0.5086 0.5073 0.9978; 0.7360 0.0117 0.7486; 0.7665 0.2433 0.9994", "O": "0.1440 0.1555 0.1293; 0.1180 0.1506 0.3759; 0.1313 0.1436 0.6239; 0.1207 0.1530 0.8669; 0.0622 0.4095 0.1734; 0.1791 0.4066 0.4471; 0.0648 0.4116 0.6861; 0.1868 0.4148 0.9390; 0.1227 0.6632 0.1175; 0.1165 0.6511 0.3804; 0.1364 0.6444 0.6230; 0.1116 0.6417 0.8698; 0.0710 0.9161 0.2098; 0.1901 0.9174 0.4405; 0.0639 0.9088 0.6786; 0.1780 0.8994 0.9160; 0.3879 0.1390 0.1251; 0.3729 0.1098 0.3743; 0.3870 0.1080 0.6253; 0.3668 0.1002 0.8733; 0.4234 0.3491 0.4128; 0.3181 0.3380 0.6831; 0.4279 0.3418 0.9264; 0.3872 0.6150 0.1192; 0.3741 0.6171 0.3801; 0.3828 0.6054 0.6258; 0.3634 0.6083 0.8734; 0.3253 0.8566 0.1688; 0.4324 0.8478 0.4246; 0.3200 0.8411 0.6752; 0.4385 0.8446 0.9255; 0.6377 0.1436 0.1272; 0.6230 0.1408 0.3778; 0.6347 0.1465 0.6277; 0.6134 0.1447 0.8780; 0.5456 0.4070 0.1751; 0.6744 0.4037 0.4241; 0.5674 0.4090 0.6794; 0.6808 0.4131 0.9311; 0.6293 0.6378 0.1296; 0.6171 0.6462 0.3773; 0.6346 0.6429 0.6278; 0.6099 0.6424 0.8777; 0.5780 0.9050 0.1717; 0.6856 0.9080 0.4241; 0.5716 0.9081 0.6762; 0.6945 0.9115 0.9261; 0.8792 0.1206 0.1290; 0.8687 0.1060 0.3765; 0.8843 0.1075 0.6243; 0.8600 0.1153 0.8698; 0.8092 0.3460 0.1767; 0.9278 0.3447 0.4250; 0.8163 0.3442 0.6766; 0.9269 0.3520 0.9227; 0.8761 0.6068 0.1261; 0.8640 0.6080 0.3752; 0.8839 0.6030 0.6251; 0.8659 0.6434 0.8782; 0.8338 0.8525 0.1556; 0.9319 0.8398 0.4345; 0.8215 0.8435 0.6844"}}, "notes_on_the_results": {"doubts": ["The cell that is listed as tetragonal is so only on average. It has distorted with the cell's own period, and only 49% of the Hf and Zr that could have eight bonds keep them. An undistorted tetragonal phase would lie higher."]}, "run_times": ["one phase's search with PET-MAD, and its r²SCAN+rVV10 relaxations in our DFT code, 20 runs (94 atoms): 731 to 5,271 s each on 8 vCPUs (AMD EPYC, AMD EPYC 9755, Intel Xeon, Intel Xeon 6975P-C).", "tighter r²SCAN+rVV10 relaxations of the phases in our DFT code, 12 runs (94 atoms): 56 to 167 s each on 8 vCPUs (AMD EPYC 9755, Intel Xeon Platinum 8124M).", "r²SCAN+rVV10 single points in our DFT code, with a search for lower electronic states and Bader charges (94 atoms): 1,942 s on 8 vCPUs (AMD EPYC 9755).", "the phases, bands and saddle relaxed again in r²SCAN, in our DFT code, with steps from PET-MAD (94 atoms): 1,479 s on 8 vCPUs (AMD EPYC 9755).", "tighter r²SCAN relaxations of the phases in our DFT code (94 atoms): 271 s on 8 vCPUs (AMD EPYC 9755).", "r²SCAN single points in our DFT code, with a search for lower electronic states (94 atoms): 652 s on 8 vCPUs (AMD EPYC 9755).", "the phases, bands and saddle relaxed again in PBEsol, in our DFT code, with steps from PET-MAD (94 atoms): 987 s on 8 vCPUs (AMD EPYC 9755).", "tighter PBEsol relaxations of the phases in our DFT code (94 atoms): 165 s on 8 vCPUs (AMD EPYC 9755).", "PBEsol single points in our DFT code, with a search for lower electronic states (94 atoms): 189 s on 8 vCPUs (Intel Xeon 6975P-C).", "the phases, bands and saddle relaxed again in LDA, in our DFT code, with steps from PET-MAD (94 atoms): 1,181 s on 8 vCPUs (AMD EPYC 9755).", "tighter LDA relaxations of the phases in our DFT code (94 atoms): 145 s on 8 vCPUs (AMD EPYC 9755).", "LDA single points in our DFT code, with a search for lower electronic states (94 atoms): 127 s on 8 vCPUs (AMD EPYC 9755).", "HSE06 single points in our DFT code, with a search for lower electronic states (94 atoms): 62 s on one H100.", "r²SCAN+rVV10 single points in our DFT code, with a search for lower electronic states, 2 runs (94 atoms): 188 to 276 s each on 8 vCPUs (AMD EPYC 9755)."]}